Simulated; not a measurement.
{"formula": "MgCd4Te5", "space_group": "I-4m2", "property": "point defect", "of": {"defect": "Li on Mg's site"}, "method": {"name": "r²SCAN+rVV10 supercell at one k-point, searched from several starting structures in PBEsol, corrected for its size, and set against HSE06's band edges", "program": "VASP 6.6.1, with our DFT code for the band edges and the permittivity, and pydefect 0.10.1 for the correction", "known_error": "Twenty-four acceptors' levels were 0.26 eV from measured ones on average, and mostly too deep; formation energies were 0.5 eV off for Schottky and Frenkel pairs, nearly all in halides, and a like calculation of neutral oxygen vacancies was 0.8 eV off."}, "notes": ["Charges from +1 to −1 were calculated, in a supercell of 50 atoms whose images lie 10.3 Å apart. There, at one mean-value k-point, away from Γ, VASP relaxed ten defect structures with PBEsol, and then, with r²SCAN+rVV10, the best at each charge that the defect held. A relaxation stops, often at its first step in the second functional, once it is predicted to gain under 4 meV more in the first or 8 meV in the second, and that gain is counted. One that runs out of steps may have up to 50 meV left. The size correction (after Kumagai and Oba) uses a static permittivity of 9.6 to 9.7 by axis.", "Only the nearest neighbours are listed, so longer bonds may be left out.", "The remaining notes are on the crystal's structure and ground state.", "The gap in r²SCAN+rVV10 is typically 20 to 30% too narrow, by our tests.", "With spin–orbit coupling a gap in r²SCAN+rVV10 is usually too narrow, so it needn't be nearer the real one than the gap without."], "structure": {"cell": {"a": 4.602, "c": 32.477}, "sites": [["Mg", "2a", 0, 0, 0], ["Cd", "4e", 0, 0, 0.1997], ["Cd", "4e", 0, 0, 0.4009], ["Te", "2c", 0, 0.5, 0.25], ["Te", "4f", 0, 0.5, 0.0484], ["Te", "4f", 0, 0.5, 0.6494]], "relaxed_in": "r²SCAN+rVV10", "starting_structure": "a calculated one, made by putting other elements into a structure from the Materials Project or the Crystallography Open Database and relaxing it with the learned potential PET-OMat"}, "values": {"host_band_gap_eV": 1.86, "stable_charges": [0, -1], "transition_levels": [{"charges": "0/-1", "above_valence_band_eV": 0.07, "below_conduction_band_eV": 1.79, "kind": "shallow acceptor"}], "formation_energy_with_fermi_level_at_valence_band_top_eV": {"+1": 1.28, "0": 1.07, "-1": 1.15}, "formation_energy_with_fermi_level_in_mid_gap_eV": 0.22, "growth_for_these_energies": {"favours_the_defect": "most", "chemical_potentials_from_elements_at_0_K_eV": {"Li": -1.72, "Mg": -1.97}, "in_equilibrium_with": ["solid MgTe from the Materials Project", "solid Li₂Te from the Materials Project", "solid MgTe₂ from the Materials Project"]}}, "ground_state": {"method": "r²SCAN+rVV10", "program": "our DFT code", "energy_above_hull_meV_per_atom": 1, "magnetic_order": "none"}, "notes_on_the_results": {"notes": ["Aligned by the mean electrostatic potential, HSE06's valence-band top lies 0.23 eV below r²SCAN+rVV10's, and its conduction-band bottom 0.16 eV above r²SCAN+rVV10's, whose gap is 1.47 eV with the supercell's settings. These values leave out spin–orbit coupling, which narrows the ground state's gap by 0.25 eV. Unless it is said below, a deep level stays put while those edges move, so its depth changes by that edge's shift.", "The level (0/−1) is shallow: no deeper state of its hole was found by a search that began in PBEsol, and a hydrogen-like model with a calculated band mass of 0.52 free-electron masses binds it by roughly 0.075 eV. No positive state was found to be stable in the gap (though the crossing (+1/−1) lies only 0.06 eV inside the valence band).", "At a charge of −1, it has 4 Te at 2.72 Å, where Mg had 4 Te at 2.79 Å.", "At a charge of +1 it or the atoms near it can rearrange, but the best such structure that was found misses being stable by 0.20 eV where it comes nearest: it has 4 Te at 2.60 to 2.78 Å, where Mg had 4 Te at 2.79 Å, and lies 0.5 Å off the site, and 2 Te atoms have moved 0.8 to 0.9 Å off their sites, and two Te have formed a bond of 2.87 Å.", "These energies put the crystal 1 meV per atom above its competing phases of other formulas, which is within the functional's error, so it is taken as level with them, which narrows the chemical potentials' range or fixes them.", "With the Fermi level less than 0.71 eV below the conduction-band bottom its energy is below zero, so it would form until it had pushed the Fermi level back."]}, "run_times": {"this_property": ["Our DFT code, r²SCAN single point, 2 runs (10 atoms): 7 s (25 k-points) and 15 s (128 k-points) on 4 vCPUs (Intel Xeon Platinum 8488C).", "Our DFT code, r²SCAN single point with band energies, 3 runs (10 atoms): from 10 s (25 k-points, bands at 3 k-points) to 24 s (25 k-points, bands at 49 k-points) on 4 vCPUs, summing to 45 s.", "Our DFT code, HSE06 single point (10 atoms, 25 k-points): 37 s on 16 vCPUs (AMD EPYC).", "Our DFT code, r²SCAN DFPT Γ-point phonons, permittivity and Born charges with their ground state (10 atoms, 49 k-points, 200-point k-mesh for the density and further k-points of its own for the field's response): 3.2 min on 4 vCPUs (AMD EPYC 9R45).", "pydefect, finite-size charge corrections, 9 runs: 2 s each on 4 vCPUs (Intel Xeon), summing to 18 s.", "Its runs, timed or not, include those on the perfect crystal, and any on an element, but not those behind its hull of competing phases."]}}